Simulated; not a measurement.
{"formula": "AcGaS3", "space_group": "C2/m", "property": "orbital make-up of the electronic states", "method": {"name": "r²SCAN+rVV10, with Löwdin's projections of the states", "program": "our DFT code", "known_error": "In our tests on 61 crystals, our DFT code and VASP agreed within 0.05 eV on a centre and 1 point on a share nine times in ten, but another choice of orbitals often changes a share by 10 to 60% of itself, and typically moves a centre by 0.1 eV, or by 0.3 for an early metal's d and 0.7 for a metal's p."}, "notes": ["Our DFT code projects the states on free atoms' orbitals, made orthogonal by Löwdin's method, and our own script averages over energy, so counts and shares are approximate.", "A shell's centre is the mean energy of the middle 80% of its filled states, over all its element's atoms, and its marks are the means around their 10% and 90% points. Its count includes its share of the bonds, so a formally empty shell has one too.", "Energies are from the valence-band top, and states are counted down to −12 eV, or −17 for Ga 4s, Ga 4p, Ac 6d and S 3p. A shell may have gaps between its marks, so its centre is a mean and needn't be a level. Weight in a distant band can pull a mark far out, and the centre too.", "The shares of the highest filled and the lowest empty state are means over any states that are degenerate with them. Those within 0.3 eV can differ, since a flatter band nearby can outweigh that state.", "The rest of the states lies in shells that aren't named, such as most elements' outer s, or in no orbital, as between the atoms. Most metals' empty p shells aren't projected on, so their neighbours' counts and shares take in part of that weight.", "The d shell of Ac is wide enough to take in part of the neighbours' states, so its weight in the filled states can be too high.", "The f shell of Ac is empty in the free atom, so its count is mixed in from other states, and its weight in the filled states depends much on the projection.", "r²SCAN puts the empty f levels of Ac too low, so their share of the lowest empty states can be too high.", "The values leave out spin–orbit coupling.", "The remaining notes are on the crystal's structure and ground state.", "The gap in r²SCAN+rVV10 is typically 20 to 30% too narrow, by our tests."], "values": {"filled_shells": {"Ga 4s": {"electrons_per_atom": 0.9, "centre_eV": -7.52, "lower_mark_eV": -13.3, "upper_mark_eV": -4.4}, "Ga 4p": {"electrons_per_atom": 1.7, "centre_eV": null, "lower_mark_eV": null, "upper_mark_eV": -1.9}, "Ac 6d": {"electrons_per_atom": 1.7, "centre_eV": null, "lower_mark_eV": null, "upper_mark_eV": -1.0}, "Ac 5f": {"electrons_per_atom": 0.5, "centre_eV": -2.98, "lower_mark_eV": -11.0, "upper_mark_eV": -0.6}, "S 3p": {"electrons_per_atom": 4.6, "centre_eV": -2.01, "lower_mark_eV": -4.7, "upper_mark_eV": -0.6}}, "shares_within_0.3_eV_of_the_valence_band_top_percent": {"S 3p": 93, "Ac 5f": 2, "Ac 6d": 2, "Ga 4p": 1, "the rest": 3}, "shares_within_0.3_eV_of_the_conduction_band_bottom_percent": {"Ac 6d": 50, "Ga 4p": 20, "Ac 5f": 7, "S 3p": 5, "Ga 4s": 5, "the rest": 14}, "shares_of_the_highest_filled_state_percent": {"S 3p": 95, "Ac 5f": 1, "Ac 6d": 1, "Ga 4p": 1, "the rest": 2}, "shares_of_the_lowest_empty_state_percent": {"Ac 6d": 51, "Ga 4p": 25, "Ac 5f": 7, "S 3p": 2, "the rest": 15}}, "structure": {"cell": {"a": 12.078, "b": 9.001, "c": 4.492, "beta": 90.76}, "sites": [["Ga", "4g", 0, 0.1782, 0], ["Ac", "4i", 0.2767, 0, 0.2516], ["S", "4i", 0.1018, 0, 0.7535], ["S", "8j", 0.1338, 0.2999, 0.2464]], "relaxed_in": "r²SCAN+rVV10", "starting_structure": "a calculated one from the Alexandria database"}, "ground_state": {"method": "r²SCAN+rVV10", "program": "our DFT code", "energy_above_hull_meV_per_atom": 2, "magnetic_order": "none"}, "notes_on_the_results": {"notes": ["Part of Ga 4p lies far down, among the s bands, which pull its lower mark down to −13.1 eV, and can pull its centre too, which comes out at −6.05 eV, so neither is given as a value.", "Part of Ac 6d lies far down, among the s bands, which pull its lower mark down to −12.1 eV, and can pull its centre too, which comes out at −3.88 eV, so neither is given as a value."]}, "run_times": {"this_property": ["Our DFT code, r²SCAN+rVV10 single point with density of states (10 atoms, 96 k-points, 832-point k-mesh for the density of states): 49 s on 16 vCPUs (Intel Xeon)."]}}